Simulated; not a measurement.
{"formula": "Y2Ga2Ge", "space_group": "C2/m", "property": "electric field gradients and quadrupole couplings", "method": {"name": "r²SCAN", "program": "dft", "known_error": "In our tests on 74 crystals, 83 quadrupole couplings of various elements lay typically 10% from the measured ones, and within 25% four times in five, though small ones can be far off."}, "notes": ["The gradients are for atoms at rest. Vzz is the tensor's principal value of largest size. A coupling is the size of eQVzz/h, for the isotope's tabulated quadrupole moment Q (Stone, IAEA, INDC(NDS)-0833, 2021). A site's number counts its element's sites in the structure's order."], "caution": "Some of these results are doubtful; see the notes after them.", "values": {"sites": {"Y1": {"Vzz_1e21_V_per_m2": -2.73, "asymmetry": 0.33}, "Y2": {"Vzz_1e21_V_per_m2": -2.42, "asymmetry": 0.95}, "Ga1": {"Vzz_1e21_V_per_m2": 3.12, "asymmetry": 0.87, "Vzz_axis": "along b", "isotope": "69Ga", "quadrupole_coupling_size_MHz": 12.9, "highest_NQR_line_MHz": 7.23}, "Ga2": {"Vzz_1e21_V_per_m2": 3.85, "asymmetry": 0.66, "Vzz_axis": "at 38° to its shortest bond (to Ge)", "isotope": "69Ga", "quadrupole_coupling_size_MHz": 15.9, "highest_NQR_line_MHz": 8.52}, "Ge": {"Vzz_1e21_V_per_m2": -6.9, "asymmetry": 0.27, "isotope": "73Ge", "quadrupole_coupling_size_MHz": 32.7, "highest_NQR_line_MHz": 5.42}}}, "structure": {"cell": {"a": 10.944, "b": 4.125, "c": 10.837, "beta": 116.44}, "sites": [["Y", "4i", 0.0987, 0, 0.4015], ["Y", "4i", 0.293, 0, 0.8534], ["Ga", "4i", 0.0144, 0, 0.8984], ["Ga", "4i", 0.369, 0, 0.3908], ["Ge", "4i", 0.4233, 0, 0.1856]], "relaxed_in": "r²SCAN", "starting_structure": "a calculated one from the Alexandria database"}, "ground_state": {"method": "r²SCAN", "program": "dft", "energy_above_hull_meV_per_atom": 100, "magnetic_order": "none"}, "notes_on_the_results": {"notes": ["By Löwdin's projections, Ga1's p orbital along the axis of Vzz holds 0.72 electrons, and the two across it 0.84 each on average; Ga2's p orbital along the axis of Vzz holds 0.71 electrons, and the two across it 0.86 each on average. These counts move charge from anions to cations, so they compare only between sites with like neighbours, and to about 0.03 electron. In our tests an imbalance of under 0.2 electron followed the gradient poorly.", "At Y1, Y2 and Ge, a coarser mesh of k-points may change the gradient by up to a quarter, or by 0.04 × 10²¹ V/m² where it is small.", "Where the asymmetry is near 1, Vzz's sign and axis say little."]}, "run_times": {"this_property": ["r²SCAN single point with electric field gradients, 2 runs (10 atoms): 21 s (960 k-points) and 30 s (1,920 k-points) on 16 vCPUs (AMD EPYC).", "r²SCAN single point (10 atoms, 480 k-points): 15 s on 16 vCPUs (AMD EPYC).", "Together these used 18 vCPU-minutes."]}}